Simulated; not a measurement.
{"formula": "TaPd5Al", "space_group": "P4/mmm", "property": "relaxed structure and formation energy", "method": {"name": "r²SCAN", "program": "dft", "known_error": "On alloys and other crystals with few anions or none in our tests, it missed measured formation enthalpies by 0.05 eV per atom and volumes by 1.5% on average. Its competing phases and elements may have used any of our builds. Put on one zero, their energies agreed within 0.13 meV per atom in nine of ten, but about one magnetic run in fifty ended in another state."}, "notes": ["A learned potential took the relaxation's first steps, and DFT finished it. No distortion of lower symmetry was looked for, except any that an order of spins or orbitals brings, so the crystal may be unstable against one.", "The values with spin–orbit coupling rest on a further run, with no atom moved. All the others leave it out.", "The hull is built from a list of measured and predicted phases of these elements, in the same method. Most of those were relaxed by a learned potential and then loosely by DFT, which in a few left the potential's cell as it was.", "In our tests the cohesive energies of 22 transition metals missed by 0.4 eV per atom on average, and a compound carries its elements' errors in proportion.", "The states at the Fermi level are averaged over about 0.1 eV.", "A label such as Pd1 counts that element's sites, in the structure's order.", "The formation energy is relative to bcc Ta, fcc Pd (ferromagnetic in r²SCAN, unlike the real metal; the moments lower that metal by about 10 meV per Pd atom) and fcc Al.", "Our list of phases has no other structure of this formula, so none was compared."], "structure": {"cell": {"a": 3.981, "c": 6.855}, "sites": [["Ta", "1a", 0, 0, 0], ["Pd", "1c", 0.5, 0.5, 0], ["Pd", "4i", 0, 0.5, 0.2785], ["Al", "1d", 0.5, 0.5, 0.5]], "relaxed_in": "r²SCAN", "before_relaxation": {"source": "a calculated one from the Alexandria database", "space_group": "P4/mmm", "cell": {"a": 4.02, "c": 6.905}, "sites": [["Ta", "1a", 0, 0, 0], ["Pd", "1c", 0.5, 0.5, 0], ["Pd", "4i", 0, 0.5, 0.2785], ["Al", "1d", 0.5, 0.5, 0.5]]}}, "values": {"formation_energy_eV_per_atom": -0.578, "energy_above_hull_meV_per_atom": 52, "cohesive_energy_eV_per_atom": 5.16, "band_gap_eV": 0.0, "states_at_fermi_level_per_eV_per_atom": 0.32, "unenhanced_sommerfeld_coefficient_mJ_per_K2_per_mol_of_atoms": 0.77, "density_g_per_cm3": 11.31, "volume_Å3_per_atom": 15.52, "magnetic_order": "none", "formation_energy_with_spin_orbit_eV_per_atom": -0.577, "band_gap_with_spin_orbit_eV": 0.0, "states_at_fermi_level_with_spin_orbit_per_eV_per_atom": 0.34, "dimensions_of_bonding": 3, "is_polar": false, "nearest_neighbours_Å": {"Pd–Al": 2.5, "Pd–Pd": 2.76, "Ta–Pd": 2.76}, "neighbours": {"Ta": "12 Pd (8 at 2.76 and 4 at 2.82 Å) [cuboctahedron]", "Pd1": "8 Pd at 2.76 Å and 4 Ta at 2.82 Å [cuboctahedron]", "Pd2": "2 Al at 2.50 Å (105° apart), 2 Ta at 2.76 Å and 7 Pd (2 at 2.76, 4 at 2.82 and 1 at 3.04 Å)", "Al": "8 Pd at 2.50 Å [cube]"}, "shortest_distances_of_other_pairs_Å": {"Ta–Ta": 3.98, "Al–Al": 3.98}, "lowest_mixture_of_other_formulas": [{"formula": "TaPd3", "space_group": "I4/mmm", "share_of_atoms": 0.571, "formation_energy_eV_per_atom": -0.481, "structure_is_from": "the Materials Project"}, {"formula": "Pd2Al", "space_group": "Pnma", "share_of_atoms": 0.429, "formation_energy_eV_per_atom": -0.828, "structure_is_from": "the Materials Project"}], "energy_above_that_mixture_meV_per_atom": 52}, "notes_on_the_results": {"notes": ["No lower state came from starting with parallel or opposed spins."]}, "run_times": {"relaxation_and_ground_state": ["The learned potential PET-MAD, first guess at the structure, which DFT may not use (7 atoms): 14 s on 4 vCPUs (AMD EPYC).", "r²SCAN single point, 12 runs: from 7 s (7 atoms, 384 k-points, light settings) to 30 s (14 atoms, 196 k-points, spin-polarised, light settings) on 4 vCPUs (AMD EPYC), summing to 2.6 min.", "r²SCAN single point (14 atoms, 192 k-points, spin-polarised, light settings): 10 s on 16 vCPUs (AMD EPYC).", "r²SCAN relaxation (7 atoms, 384 k-points, 5 steps): 13 s on 4 vCPUs (AMD EPYC).", "r²SCAN single point with band energies (7 atoms, 392 k-points, bands at 205 k-points): 17 s on 4 vCPUs (AMD EPYC).", "r²SCAN single point with density of states (7 atoms, 216 k-points, 1,728-point k-mesh for the density of states): 15 s on 4 vCPUs (AMD EPYC).", "r²SCAN+SOC single point with density of states (7 atoms, 216 k-points, 1,728-point k-mesh for the density of states): 20 s on 16 vCPUs (AMD EPYC).", "Together these used 22 vCPU-minutes."]}}